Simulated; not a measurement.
{"formula": "Co2GeAs", "space_group": "P2_1/c", "property": "relaxed structure and formation energy", "method": {"name": "r²SCAN", "program": "dft", "known_error": "On compounds other than oxides and halides in our tests, it missed measured formation enthalpies by 0.06 eV per atom and volumes by 1.6% on average. Its competing phases and elements may have used any of our builds. Put on one zero, their energies agreed within 0.13 meV per atom in nine of ten, but about one magnetic run in fifty ended in another state."}, "notes": ["A learned potential took the relaxation's first steps, and DFT finished it. No distortion of lower symmetry was looked for, except any that an order of spins or orbitals brings, so the crystal may be unstable against one.", "The hull is built from a list of measured and predicted phases of these elements, in the same method. Most of those were relaxed by a learned potential and then loosely by DFT, which in a few left the potential's cell as it was.", "In our tests the cohesive energies of 22 transition metals missed by 0.4 eV per atom on average, and a compound carries its elements' errors in proportion.", "The states at the Fermi level are averaged over about 0.1 eV.", "A label such as Co1 counts that element's sites, in the structure's order.", "Our list of phases has no other structure of this formula, so none was compared.", "r²SCAN puts the magnetic metals Cr, Fe and Co too low in energy beside many of their compounds, so one that has been made can seem unstable, most of all where that element is among its competing phases. In our tests, the formation energies of CoSb, Co₂P, Zr₂Co, HfCo₂, FeGe, FeSi and Cr₃Si lay about 0.1 to 0.2 eV per atom above measured ones, but those of Pt's alloys with Cr or Fe (CrPt₃, FePt, FePt₃ and Fe₃Pt) lay about as far below."], "values": {"formation_energy_eV_per_atom": -0.169, "energy_above_hull_meV_per_atom": 0, "cohesive_energy_eV_per_atom": 4.22, "band_gap_eV": 0.0, "states_at_fermi_level_per_eV_per_atom": 0.2, "unenhanced_sommerfeld_coefficient_mJ_per_K2_per_mol_of_atoms": 0.47, "density_g_per_cm3": 8.52, "volume_Å3_per_atom": 12.94, "magnetic_order": "none", "dimensions_of_bonding": 3, "is_polar": false, "nearest_neighbours_Å": {"Co–As": 2.29, "Co–Ge": 2.31}, "neighbours": {"Co1": "4 As (1 at 2.29, 1 at 2.35 and 2 at 2.41 Å), 2 Ge at 2.40 and 2.47 Å and 4 Co (2 at 2.65, 1 at 2.87 and 1 at 2.91 Å)", "Co2": "2 As at 2.31 and 2.37 Å, 4 Ge at 2.31 to 2.49 Å and 4 Co (2 at 2.66, 1 at 2.91 and 1 at 2.97 Å)", "Ge": "6 Co at 2.31 to 2.49 Å, 1 Ge at 2.82 Å and 1 As at 2.83 Å [2 more As at 3.35 to 3.38 Å]", "As": "6 Co at 2.29 to 2.41 Å and 1 Ge at 2.83 Å"}, "lowest_mixture_of_other_formulas": [{"formula": "Co4GeAs3", "space_group": "Pm", "share_of_atoms": 0.667, "formation_energy_eV_per_atom": -0.185, "structure_is_by_analogy": true}, {"formula": "CoGe", "space_group": "Pnma", "share_of_atoms": 0.333, "formation_energy_eV_per_atom": -0.104, "structure_is_by_analogy": true}], "energy_above_that_mixture_meV_per_atom": -10}, "structure": {"cell": {"a": 6.818, "b": 5.854, "c": 5.187, "beta": 90}, "sites": [["Co", "4e", 0.1169, 0.2035, 0.4973], ["Co", "4e", 0.3666, 0.7006, -0.0002], ["Ge", "4e", 0.3795, 0.0886, 0.197], ["As", "4e", 0.1296, 0.5773, 0.3044]], "relaxed_in": "r²SCAN", "before_relaxation": {"source": "a calculated one from the Alexandria database", "space_group": "P2_1/c", "cell": {"a": 6.881, "b": 5.899, "c": 5.247, "beta": 90}, "sites": [["Co", "4e", 0.1158, 0.2017, 0.4957], ["Co", "4e", 0.3656, 0.6996, 0.0007], ["Ge", "4e", 0.3793, 0.091, 0.1982], ["As", "4e", 0.1295, 0.5775, 0.3042]]}}, "notes_on_the_results": {"notes": ["Through its 4 As, Co1 shares edges with 5 Co, and corners with 10 Co (Co–As–Co 77 to 137°). Through its 2 As, Co2 shares an edge with 1 Co, and corners with 8 Co (Co–As–Co 69 to 137°). That count leaves out Ge.", "The formation energy is relative to ferromagnetic fcc Co (lower in r²SCAN than its usual form), diamond Ge and black As (not its usual form).", "The relaxed crystal is itself among the listed phases, one from Alexandria.", "No lower state came from starting with parallel or opposed spins.", "Its electrons could fill whole bands, but these overlap the next by at least 0.91 eV."]}, "run_times": {"relaxation_and_ground_state": ["The learned potential PET-OMat, first guess at the structure, which DFT may not use (16 atoms): 13 s on 4 vCPUs (Intel Xeon).", "r²SCAN single point (16 atoms, 48 k-points, spin-polarised): 18 s on 4 vCPUs (AMD EPYC).", "r²SCAN single point, 10 runs (16 atoms): from 8 s (240 k-points, light settings) to 68 s (240 k-points, spin-polarised, light settings) on 16 vCPUs, summing to 5.4 min.", "r²SCAN relaxation (16 atoms, 200 k-points, 6 steps): 15 s on 16 vCPUs (AMD EPYC).", "r²SCAN single point with band energies (16 atoms, 240 k-points, bands at 311 k-points): 28 s on 16 vCPUs (AMD EPYC).", "Together these used 99 vCPU-minutes."]}}